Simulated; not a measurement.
{"fragment": "Al(N(CH3)2)3", "formula": "AlC6H18N3", "covered_by": "chd*, 3 in the cell, or 1.9 a nm²", "abbreviations": {"chd": "1,3-cyclohexadiene, C6H8"}, "face": "RuAl(100)", "about": "Part of a network of reactions for the thermal atomic layer deposition of RuAl on itself. The slab was cut from the crystal at rev-vdW-DF2's lattice (a = 2.993 Å), and is 8.8 Å thick, with its lowest 57% of atoms held and Al outermost. In rev-vdW-DF2 it had the lowest surface energy of 8 endings of 5 low-index faces that aren't polar, each in its smallest cell, at chemical potentials midway between those of the film's equilibria with its two neighbouring solids. In rev-vdW-DF2's tests of this slab with Cl, CO and an adatom, a finer k-mesh than the energies' moved an energy of adsorption by up to 0.02 eV (0.9%), a wider cell (where the site was the same) by 0.02 eV (0.9%), and more held layers by 0.02 eV (1.2%), where the percentages are of those energies' mean size.", "method": "Plane-wave PAW DFT in our DFT code. rev-vdW-DF2 made the structures and vibrations, from starts that learned potentials proposed, and r²SCAN+rVV10, optB88-vdW and RPBE are single points on those structures. optB88-vdW is close kin to rev-vdW-DF2, so their agreement shows little. RPBE has no dispersion, so it binds large fragments too weakly, to the slab and to each other. A star marks what is adsorbed. Energies are electronic, with no zero-point energy unless they say so. PET-MAD ran with D3 dispersion. The slab is Al72Ru54, with its lowest 72 atoms held, in a cell of 1.61 nm² by 30 Å, with a dipole correction. Its k-mesh is 2×2 shifted for structures and 3×3 for energies, which are extrapolated from a Gaussian smearing of 0.2 eV. Each energy had a search for lower electronic states. rev-vdW-DF2's also tested for a magnet, and the other methods have spin only where it found one. In a bond or a structure the slab's atoms are marked (s) and the layer's (l), and z is from the slab's highest atom under the layer alone. Atoms count as bonded within 1.22 times the sum of their covalent radii plus 0.1 Å, and hollows of different stacking aren't told apart. Wavenumbers are with the slab held still, so by the reduced mass the stretch of a bond to one of its atoms is too low, by up to about half where that atom is much the lighter. The layer is held still too, so the stretch of a heavy atom's bond to one of its light atoms can be several times too low. The layer's copies are spectators, and whatever the equation names is added to them. Every structure has that same count, which stay whole on the slab but are arranged anew, and its energy is taken against the layer alone, as its own search arranged it, which needn't be the lowest way. What is added can squeeze the spectators into the rest of a small cell, which can cost more than on a wide face at this coverage. Only a metal atom that is added, bare or in a complex, may bond to spectators, and not if one of its ligands is their like. Any other bond to one counts as another species, and so as another step. Whether such a layer would form, or last at a process's temperature, isn't tested here.", "the_layer_alone_in_rev-vdW-DF2": {"copies_by_their_bonds": {"C to 1 Al (×4)": 2, "C to 1 Al (×3)": 1}}, "known_errors": ["Against 9 binding energies of H, O and small molecules on Ru, Rh and Ir, derived from measurements, the mean absolute error was 0.33 eV (29% of the mean size) in rev-vdW-DF2, 0.49 (43%) in r²SCAN+rVV10, 0.33 (29%) in optB88-vdW and 0.29 (25%) in RPBE. In rev-vdW-DF2, all of them were too strong. RPBE's error is mostly that of NH₃ and two alkanes, which it binds too weakly or not at all. In rev-vdW-DF2, 7 differences between them of over 0.2 eV (0.61 on average) were 25% off, and 100% had the right sign. So rev-vdW-DF2 missed our pass mark (0.2 eV and 25%, with differences under 50% off and 85% right in sign). Trends between faces are barely tested. No measured case had a halogen, a precursor or a large ligand, or was on Mo or a compound.", "In all 26 whole reactions that were checked against tabulated enthalpies (of metal halides, carbonyls and RuO₄), all four methods put the way from the gaseous precursor to the film too far uphill, by a mean 1.6 to 1.9 eV a molecule (47% to 57% of the mean size). Their spread doesn't show this error, and how it's shared among the steps is unknown.", "That check is of clean faces. Among spectators only two values were checked, water's binding among O on Ru and CO's barrier to burning among O on Rh (with 0.44 of a layer, against the measured 0.5), and the mean absolute error was 0.18 eV (20% of the mean size) in rev-vdW-DF2, 0.33 (37%) in r²SCAN+rVV10, 0.18 (21%) in optB88-vdW and 0.27 (30%) in RPBE. These are too few for a pass.", "A lower arrangement may exist. A fragment that is no step's reactant has seldom had such a start.", "Of 161 random states and tops on covered faces, a search twice as long from another seed found one lower by over 0.1 eV for 29 (18%), by 1.12 eV at most, and only a higher one for 25. It found one for 1 of the 2 that had none.", "In 14 random cases with no spin in the narrower cells, VASP's r²SCAN+rVV10 gave the saddles' heights over their two ends within 0.008 eV of this program's on average (1.0% of their mean size), and 0.04 eV at worst."], "search": "The learned potential PET-MAD relaxed 56 starts, and then 32 changes to the lowest. The starts brought the free molecule down onto the layer or into a hole in it, or took its poses from the clean face, so a lower form may lie behind a barrier. Another learned potential relaxed the lowest again. DFT relaxed 5 of the proposed structures. The given state is from one that was taken from the path of a step.", "reaction": "Al(N(CH3)2)3(g) → Al(N(CH3)2)3*", "its_energy_eV": {"covered": {"rev-vdW-DF2": -1.31, "r²SCAN+rVV10": -1.41, "optB88-vdW": -1.59, "RPBE": 1.16, "range": "2.75 eV, 201% of their mean size (0.28 eV without RPBE)", "signs": "differ, but only by RPBE's"}, "clean": {"rev-vdW-DF2": -2.96, "r²SCAN+rVV10": -3.12, "optB88-vdW": -3.05, "RPBE": -1.15}}, "rise_from_the_clean_face_eV": {"rev-vdW-DF2": 1.65, "r²SCAN+rVV10": 1.71, "optB88-vdW": 1.47, "RPBE": 2.31, "range": "0.84 eV, 47% of their mean size (0.24 eV without RPBE)", "signs": "agree"}, "entrance": "PET-MAD pressed the molecule through the layer onto the slab and lifted it off in several ways, and DFT relaxed only the highest point of the lowest one or two, with the height of its centre held and springs that keep its bonds from stretching far, which can raise it. A point whose layer then moved by over 0.8 Å is passed over, so the easiest way in may be lower. It lay 5.5 Å from the slab, and at -0.16 eV against the free molecule in rev-vdW-DF2. So no clear barrier over the gas was seen, but the potential may hide one further in.", "in_rev-vdW-DF2": {"bonded": "Al to 4 Al and 1 Ru; N to 1 Al (×2)", "bonded_on_the_clean_face": "Al to 4 Al and 1 Ru; N to 1 Al (×2)", "bonds_to_the_slab_Å": {"Al1–Al(s)": [2.7, 2.7, 3.11, 3.17], "Al1–Ru(s)": [2.72], "N15–Al(s)": [1.99], "N24–Al(s)": [2.0]}, "own_bonds_Å": {"Al1–N6": 1.83, "C2–N6": 1.44, "N6–C7": 1.46, "Al1–N15": 1.99, "C11–N15": 1.47, "N15–C16": 1.47, "Al1–N24": 1.96, "C20–N24": 1.47, "N24–C25": 1.47}, "bader_charge_e": -0.45, "bader_charges_e": {"Al1": 2.19, "C2": 0.35, "N6": -1.38, "C7": 0.34, "C11": 0.3, "N15": -1.51, "C16": 0.32, "C20": 0.28, "N24": -1.51, "C25": 0.31}, "work_function_eV": {"the_layer_alone": 3.58, "with_it": 3.84}, "to_the_nearest_spectators_Å": ["H19–H(l) 1.93", "H14–H(l) 2.00", "H12–H(l) 2.03"], "structure_Å": "Al1 0.00 0.00 1.64; C2 -1.40 2.13 3.10; H3 -1.66 2.51 2.10; H4 -2.31 2.20 3.73; H5 -0.65 2.83 3.55; N6 -0.91 0.77 3.02; C7 -0.67 0.27 4.37; H8 -0.05 0.98 4.96; H9 -0.13 -0.69 4.35; H10 -1.61 0.12 4.93; C11 1.86 1.84 2.47; H12 2.81 2.38 2.33; H13 1.63 1.81 3.54; H14 1.08 2.45 1.97; N15 1.92 0.49 1.90; C16 2.94 -0.24 2.66; H17 2.61 -0.43 3.71; H18 3.87 0.35 2.70; H19 3.17 -1.20 2.19; C20 0.97 -2.73 2.48; H21 1.90 -2.56 1.92; H22 1.14 -2.49 3.54; H23 0.72 -3.81 2.43; N24 -0.13 -1.94 1.91; C25 -1.37 -2.38 2.57; H26 -1.30 -2.28 3.67; H27 -2.22 -1.79 2.22; H28 -1.55 -3.45 2.35; Ru(s) -0.23 0.24 -1.07; Al(s) -0.29 2.51 -0.28; Al(s) 2.06 0.35 -0.08; Al(s) -2.48 0.26 -0.21; Al(s) -0.26 -2.06 -0.09; H(l) 4.43 -2.56 2.71; H(l) 1.40 4.31 2.62; H(l) 4.76 2.83 1.99"}, "run_times": ["a search for a fragment's layers with the learned potential PET-MAD (252 atoms): 9,763 s on 16 vCPUs (AMD EPYC).", "anneals by molecular dynamics, and relaxations with a learned potential, and not DFT (168 atoms): 52 s on one shared H100.", "relaxations with a learned potential, and not DFT, 2 runs (168 to 196 atoms): 1 to 2 s each on one shared H100.", "rev-vdW-DF2 relaxation of a slab in our DFT code, 9 runs (168 to 196 atoms): 157 to 468 s each on 16 vCPUs (AMD EPYC, Intel Xeon).", "rev-vdW-DF2 single point on a slab in our DFT code, with a search for lower electronic states, 5 runs (168 to 196 atoms): 79 to 515 s each on 16 vCPUs (AMD EPYC, Intel Xeon).", "a search for a fragment's poses with the learned potential PET-MAD (154 atoms): 1,726 s on 16 vCPUs (AMD EPYC).", "a search for a fragment's poses among spectators with the learned potential PET-MAD (196 atoms): 1,791 s on 16 vCPUs (AMD EPYC).", "r²SCAN+rVV10 single point on a slab in our DFT code, with a search for lower electronic states, 4 runs (168 to 196 atoms): 294 to 425 s each on 16 vCPUs (AMD EPYC).", "optB88-vdW single point on a slab in our DFT code, with a search for lower electronic states, 4 runs (168 to 196 atoms): 149 to 184 s each on 16 vCPUs (AMD EPYC, Intel Xeon).", "RPBE single point on a slab in our DFT code, with a search for lower electronic states, 4 runs (168 to 196 atoms): 99 to 344 s each on 16 vCPUs (AMD EPYC, Intel Xeon).", "rev-vdW-DF2 force constants of an adsorbate by finite differences in our DFT code, 5 runs (196 atoms): 1,099 to 2,451 s each on 16 vCPUs (AMD EPYC, Intel Xeon).", "rev-vdW-DF2 relaxation with a molecule's height held in our DFT code, with the learned potential PET-MAD choosing the steps, 2 runs (196 atoms): 106 to 125 s each on 16 vCPUs (AMD EPYC).", "a run of our DFT code that needed more memory, 2 runs (168 to 196 atoms): 215 to 332 s each on 16 vCPUs (AMD EPYC, Intel Xeon).", "rev-vdW-DF2 single point on a slab in our DFT code, with a search for lower electronic states, 2 runs (168 to 196 atoms): 185 to 311 s each on 32 vCPUs (AMD EPYC, Intel Xeon)."]}